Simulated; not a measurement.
{"formula": "AgRhF4", "space_group": "C2/c", "property": "Bader charges", "method": {"name": "r²SCAN, with Bader's analysis of the density", "program": "our DFT code", "known_error": "In our tests on over 100 crystals, our DFT code's and VASP's mean charges of an element differed by 0.01 e in the median, and by about 0.3 e at most, in perchlorates, where our DFT code's match a calculation with all the electrons."}, "notes": ["A Bader charge is not an oxidation state: in a salt it's usually smaller, and in an alloy it also counts how the atoms share the space.", "Our own script averages the atoms' charges, and gives any maximum of the density on a bond between two like atoms of a non-metal or metalloid to those atoms.", "The remaining notes are on the crystal's structure and ground state.", "r²SCAN puts Cu's and Ag's filled d levels too high, so such a compound's gap is typically 1 to 2 eV too narrow, and can close."], "structure": {"cell": {"a": 7.346, "b": 11.156, "c": 5.335, "beta": 127.99}, "sites": [["Ag", "4e", 0, 0.1803, 0.25], ["Rh", "4e", 0, 0.5668, 0.25], ["F", "8f", 0.1803, 0.3126, 0.7269], ["F", "8f", 0.1916, 0.4417, 0.2253]], "relaxed_in": "r²SCAN", "starting_structure": "a calculated one from the Alexandria database"}, "values": {"mean_charges_e": {"Ag": 0.85, "Rh": 1.64, "F": -0.62}, "mean_basin_volumes_Å3": {"Ag": 20.1, "Rh": 12.2, "F": 13.0}}, "ground_state": {"method": "r²SCAN", "program": "our DFT code", "energy_above_hull_meV_per_atom": 48, "magnetic_order": "none"}, "notes_on_the_results": {"notes": ["The remaining notes are on the crystal's structure and ground state.", "Another structure of this formula, one built by analogy with a form of LiCoF₄, in space group P2_1/c, lies 43 meV per atom below the crystal."]}, "run_times": {"this_property": ["Our DFT code, r²SCAN single point with Bader charges (12 atoms, 224 k-points): 24 s on 4 vCPUs (AMD EPYC)."]}}